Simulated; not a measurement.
{"formula": "DyPaS4", "space_group": "P2/m", "property": "refractive index and optical absorption", "method": {"name": "r²SCAN+rVV10 by independent particles, moved to HSE06's gap, without excitons, local fields, phonons or spin–orbit coupling", "program": "our DFT code", "known_error": "We have no test with 4f electrons held in the core, and in our tests on 54 other crystals with direct gaps over 1.2 eV, it missed the refractive index measured below the gap by 3% on average."}, "notes": ["The onsets share the error of HSE06's gap. In our three tests on gaps that end in an empty f level, HSE06 without spin–orbit coupling lay 0 to 1.1 eV above the measured optical gap.", "Coordinates of k are in the reciprocal axes of the conventional cell.", "The remaining notes are on the crystal's structure and ground state.", "Few compounds of Pa have been made, so a missing competing phase is likelier than usual.", "Dy is calculated as trivalent, with its 4f electrons held in the core, so their moment and levels are left out. Its PAW file is pslibrary's, regenerated with an added f projector that was set by agreement with VASP.", "The gap in r²SCAN+rVV10 is typically 20 to 30% too narrow, by our tests.", "With spin–orbit coupling a gap in r²SCAN+rVV10 is usually too narrow, so it needn't be nearer the real one than the gap without.", "The ground state's values with spin–orbit coupling are our DFT code's without it, plus the changes that VASP finds in r²SCAN, since our DFT code can't add it with our PAW files that hold 4f electrons in the core."], "caution": "Some of these results are doubtful; see the notes after them.", "structure": {"cell": {"a": 6.131, "b": 4.058, "c": 6.885, "beta": 111.2}, "sites": [["Dy", "1a", 0, 0, 0], ["Pa", "1f", 0, 0.5, 0.5], ["S", "2m", 0.2418, 0, 0.7334], ["S", "2n", 0.2366, 0.5, 0.2535]], "relaxed_in": "r²SCAN+rVV10", "starting_structure": "a calculated one from the Alexandria database"}, "values": {"refractive_index_at_long_wavelengths": 2.46, "electronic_permittivity": 6.03, "refractive_index_at_589_nm": 2.65, "refractive_index_at_589_nm_by_polarisation": {"nearly perpendicular to the bc plane": 2.43, "along b": 2.74, "at 8° from c": 2.78}, "birefringence_at_long_wavelengths": 0.292, "birefringence_at_589_nm": 0.353, "abbe_number": null, "onset_of_direct_absorption_at_1_per_μm_eV": 2.71, "onset_above_band_gap_eV": 0.33, "onset_of_direct_absorption_at_10_per_μm_eV": 3.0, "direct_absorption_at_589_nm_per_μm": 0, "efficiency_of_an_ideal_solar_cell_0.5_μm_thick_by_direct_absorption_percent": 7.9}, "ground_state": {"method": "r²SCAN+rVV10", "program": "our DFT code", "energy_above_hull_meV_per_atom": 58, "magnetic_order_without_4f_moments": "none"}, "notes_on_the_results": {"notes": ["Every transition is moved up by 0.93 eV, which makes the least direct gap 2.63 eV, as in HSE06. The band gap in HSE06 is 2.39 eV, and without phonons nothing is absorbed between the two.", "The transition across r²SCAN+rVV10's least direct gap, at the zone-boundary point k = (0, 0, 0.5), is weak: its Kane energy 2|p|²/m is 0.12 eV, as a mean over polarisations. The first transition at that point whose mean Kane energy is 1 eV or more lies 1.36 eV higher.", "Some polarisation reaches 1 per μm at 2.64 eV, and at 2.89 eV all of them do, a spread of 0.26 eV. The first polarisation lies nearly perpendicular to the bc plane and the last at 4° from c, 77° apart.", "Up to 10 eV, the mean ε₂, smoothed by 0.1 eV, has 5 peaks, of which the lowest in energy and the most prominent are 6.1 at 4.0 eV, 7.2 at 5.7 eV, 5.8 at 7.3 eV and 6.1 at 8.7 eV.", "The mean index rises by 0.2244 from 656 to 486 nm, for an Abbe number of 7.4, which doesn't count, since the crystal absorbs at or near those wavelengths.", "Sunlight (AM1.5G) offers 7.7 mA/cm² above the band gap of 2.39 eV, of which a film 500 nm thick on a mirror, with no reflection at its front, absorbs 4.1 by direct transitions. With only the radiative loss of a perfect absorber with that gap, a film's efficiency would be 7.9%.", "Local fields would lower the index and the absorption most for light polarised perpendicular to its layers. In our tests on four layered semiconductors, that index less the one within the layers was 0.2 to 0.6 too high, so a large birefringence may be half the real one, and a small one many times too small or of the wrong sign. If p, d or f levels of Pa form a band edge, spin–orbit coupling mixes them, which can brighten a weak or forbidden transition, though not one that parity forbids, and can shrink the spread between polarisations. The 4f electrons of Dy are held in the core, so every transition from or to them is missing, and the real crystal can absorb light below these onsets. r²SCAN+rVV10 misplaces the f levels of Pa, so the transitions from or to them are unreliable.", "Spin–orbit coupling, which is left out, narrows the least direct gap by an estimated 0.21 eV, and may move the onsets by as much.", "The remaining notes are on the crystal's structure and ground state.", "The ground state's band edges weren't searched for again with spin–orbit coupling, so its gap with that may be too wide."]}, "run_times": {"this_property": ["Our DFT code, HSE06 single point with band energies (6 atoms, 54 k-points, bands at 9 k-points): 73 s on 16 vCPUs (Intel Xeon).", "Our DFT code, r²SCAN+rVV10 single point with independent-particle optics (6 atoms, 96 k-points, 71 bands, k·p interpolation between the k-points): 68 s on 4 vCPUs (Intel Xeon).", "Our DFT code, r²SCAN+rVV10 single point with independent-particle optics (6 atoms, 96 k-points, 1 k-point for the optics, 29 empty bands): 32 s on 4 vCPUs (Intel Xeon).", "Together these used 26 vCPU-minutes."]}}